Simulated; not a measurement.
{"formula": "CaGd2O4", "space_group": "Pnma", "property": "effective masses", "method": {"name": "r²SCAN without spin–orbit coupling or phonons, as the bare bands' conductivity masses, averaged over each edge's carriers at 300 K", "program": "The DFT code and BoltzTraP2 26.3.1", "known_error": "We have no test on magnets or on bands as narrow as its holes', whose masses depend strongly on the functional, and whose real carriers often hop as small polarons."}, "notes": ["A carrier's mass is the harmonic mean over directions.", "The distance to the next band is the least at one k-point, among the states within 0.1 eV of the edge.", "Spin–orbit coupling on its heavy atoms can change the masses markedly.", "The moments are held in their order, which a real crystal may have lost at 300 K. Another order, even of nearly the same energy, can halve or double a heavy mass.", "Coordinates of k are in the reciprocal axes of the conventional cell.", "The remaining notes are on the crystal's structure and ground state.", "The gap in r²SCAN is typically 20 to 30% too narrow, by our tests.", "r²SCAN can choose the wrong magnetic order, or give one to a crystal that really has none."], "structure": {"cell": {"a": 9.758, "b": 3.44, "c": 11.807}, "sites": [["Ca", "4c", 0.2537, 0.25, 0.1467], ["Gd", "4c", 0.0646, 0.25, 0.8828], ["Gd", "4c", 0.0984, 0.25, 0.3919], ["O", "4c", 0.0182, 0.25, 0.2101], ["O", "4c", 0.0661, 0.25, 0.5868], ["O", "4c", 0.2728, 0.25, 0.8055], ["O", "4c", 0.3519, 0.25, 0.5109]], "relaxed_in": "r²SCAN", "starting_structure": "a calculated one from the Alexandria database"}, "values": {"electron_mass_mₑ": 1.3, "electron_masses_by_direction_mₑ": {"along b": 1.1, "along c": 1.2, "along a": 1.5}, "electron_density_of_states_mass_mₑ": 1.2, "effective_density_of_conduction_states_at_300_K_per_cm3": 3.3e+19, "conduction_bottom_at": "Γ", "distance_to_the_next_conduction_band_of_its_spin_eV": 0.26, "hole_mass_mₑ": 5.4, "hole_masses_by_direction_mₑ": {"along a": 3.6, "along b": 5.8, "along c": 9.5}, "hole_density_of_states_mass_mₑ": 7.2, "effective_density_of_valence_states_at_300_K_per_cm3": 4.8e+20, "valence_top_at": "zone-boundary point k = (0, 0, 0.5)", "distance_to_the_next_valence_band_of_its_spin_eV": 0.0}, "ground_state": {"method": "r²SCAN", "program": "dft", "energy_above_hull_meV_per_atom": 75, "magnetic_order": "antiferromagnetic"}, "notes_on_the_results": {"notes": ["The valence band comes within 0.02 eV of its top at Γ too."]}, "run_times": {"this_property": ["r²SCAN single point with band energies, 7 runs (28 atoms, 96 k-points, spin-polarised): from 59 s (bands at 36 k-points) to 3.6 min (bands at 187 k-points) on 16 vCPUs (AMD EPYC), summing to 18 min.", "BoltzTraP2, band interpolation and Boltzmann transport (28 atoms, 24 bands, 342 irreducible k-points): 8 s on 4 vCPUs (Intel Xeon).", "Together these used 4.8 vCPU-hours."]}}